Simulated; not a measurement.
{"formula": "Hf2Ni2GaSb", "space_group": "I-42d", "property": "band gap", "method": {"name": "HSE06, without phonons or spin–orbit coupling, but for the values that name the coupling", "program": "dft", "known_error": "In our tests on eight compounds of Cr, Fe, Co or Ni without moments, HSE06's gap was always wider than the measured one, by 0.5 to 2.3 eV, about as much as it lay above plain r²SCAN's."}, "notes": ["The change that spin–orbit coupling makes to the gap is from HSE06 made self-consistent with it."], "structure": {"cell": {"a": 5.967, "c": 11.905}, "sites": [["Hf", "8c", 0, 0, 0.2423], ["Ni", "8d", 0.2506, 0.25, 0.125], ["Ga", "4a", 0, 0, 0], ["Sb", "4b", 0, 0, 0.5]], "relaxed_in": "r²SCAN", "starting_structure": "a calculated one from the Open Quantum Materials Database"}, "values": {"band_gap_eV": 0.56, "gap_type": "direct", "valence_top_at": "Γ", "conduction_bottom_at": "Γ", "least_direct_gap_eV": 0.56, "band_gap_with_spin_orbit_eV": 0.49, "least_direct_gap_with_spin_orbit_eV": 0.49}, "ground_state": {"method": "r²SCAN", "program": "dft", "energy_above_hull_meV_per_atom": 0, "band_gap_eV": 0.58, "band_gap_with_spin_orbit_eV": 0.51, "magnetic_order": "none"}, "run_times": {"this_property": ["HSE06 single point with band energies (12 atoms, 75 k-points, bands at 5 k-points): 93 s on 16 vCPUs (AMD EPYC).", "HSE06 single point (12 atoms, 16 k-points): 17 s on 16 vCPUs (AMD EPYC).", "HSE06+SOC single point (12 atoms, 16 k-points): 2.2 min on 16 vCPUs (AMD EPYC).", "Together these used 65 vCPU-minutes."]}}